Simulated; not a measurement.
{"formula": "Ba4TiP4", "space_group": "P-43n", "property": "surface energy and band edges", "of": {"face": "(1 1 0)", "terminations": ["Ba (out of BaP), with P at 0.66 Å, Ba at 2.12 Å, Ba2TiP2 at 2.66 Å, P at 3.09 Å, Ba at 4.54 Å, P at 4.66 Å, BaP at 4.89 Å, TiP at 5.01 Å, Ba at 5.20 Å, BaP at 5.34 Å and BaP at 6.92 Å beneath it as cut", "Ba, with P at 0.97 Å, Ba at 2.42 Å, BaP at 2.77 Å, TiP at 2.89 Å, Ba at 3.08 Å, P (out of BaP) at 3.24 Å and BaP at 4.80 Å beneath it as cut"]}, "method": {"name": "r²SCAN+rVV10 on a slab, with HSE06 for the band edges that are marked so", "program": "dft", "known_error": "In our tests on ten faces, ionisation energies were on average 0.4 eV off in HSE06 and 0.8 in r²SCAN, and up to 1.1 and 1.7 too low (MgO), and seven faces' affinities 0.3 and 0.4 eV off on average, and up to 0.9 and 1.2; the surface energy is untested."}, "notes": ["The band edges are the crystal's own, and leave out the face's states in the gap, which either side may hold.", "The cut isn't flat, but goes round some atoms.", "The cut breaks 14.7 Ba–P (3.25 to 3.33 Å) bonds per nm², for the two new faces together.", "The slab's two sides differ, so its energy and stress are their means, and any pair of numbers is in the order of the terminations.", "The slab is bare and stoichiometric. A learned potential (PET-OMat) chose its cut and starting positions, from which r²SCAN+rVV10 relaxed it, with its middle held. A reconstruction may have been missed.", "The remaining notes are on the crystal's structure and ground state.", "The gap in r²SCAN+rVV10 is typically 20 to 30% too narrow, by our tests."], "caution": "Some of these results are doubtful; see the notes after them.", "values": {"mean_surface_energy_J_per_m2": 0.86, "ionisation_energy_eV": [2.59, 2.53], "electron_affinity_eV": [1.3, 1.24], "ionisation_energy_hse06_eV": [2.73, 2.66], "electron_affinity_hse06_eV": [1.04, 0.98], "empty_surface_states_below_conduction_bottom_eV": 0.3, "mean_tensile_surface_stress_averaged_over_directions_N_per_m": 0.1, "outer_atoms_move_out_from_slab_middle_A": [{"Ba": -0.31}, {"Ba": -0.23}]}, "structure": {"cell": {"a": 13.169}, "sites": [["Ba", "8e", 0.1493, 0.1493, 0.1493], ["Ba", "24i", 0.0911, 0.3508, 0.8634], ["Ti", "2a", 0, 0, 0], ["Ti", "6c", 0.25, 0.5, 0], ["P", "8e", 0.3952, 0.3952, 0.3952], ["P", "24i", 0.1039, 0.3501, 0.6109]], "relaxed_in": "r²SCAN+rVV10", "starting_structure": "a measured one from the Crystallography Open Database", "slab": {"atoms": 216, "thickness_A": 27.9, "surface_cell": {"a": 13.17, "b": 18.62, "gamma": 90.0}}}, "ground_state": {"method": "r²SCAN+rVV10", "program": "dft", "energy_above_hull_meV_per_atom": 0, "magnetic_order": "none"}, "notes_on_the_results": {"notes": ["The surface stress isn't converged with thickness: a thinner slab gives 0.4 N/m.", "Another cut of this face, which the learned potential puts about as low or lower, wasn't calculated to the end or failed a check."]}, "run_times": {"this_property": ["The learned potential PET-OMat, first guess at the structure, which DFT may not use (72 atoms): 10 s on 4 vCPUs (AMD EPYC).", "The learned potential PET-OMat, screening and relaxations of candidate slabs, 6 runs: from 11 s (at most 128 atoms) to 4.9 min (at most 200 atoms, 4 faces) on 16 vCPUs, summing to 12 min.", "r²SCAN+rVV10 single point, 25 runs: from 18 s (72 atoms, 2×2×2 k-mesh) to 8.0 min (144 atoms, 25 k-points, cell with vacuum) on 16 vCPUs (AMD EPYC), summing to 75 min.", "r²SCAN+rVV10 single point, 3 runs (216 atoms, cell with vacuum): from 4.1 min (6 k-points) to 18 min (10 k-points) on 32 vCPUs, summing to 36 min.", "r²SCAN+rVV10 relaxation in a fixed cell, 5 runs (cell with vacuum): from 66 s (72 atoms, 4 k-points, 5 steps) to 4.5 min (144 atoms, 2 k-points, 6 steps) on 16 vCPUs (AMD EPYC), summing to 15 min.", "r²SCAN+rVV10 relaxation in a fixed cell, 3 runs (216 atoms, cell with vacuum): from 3.2 min (2 k-points, 5 steps) to 6.6 min (4 k-points, 7 steps) on 32 vCPUs (AMD EPYC), summing to 16 min.", "r²SCAN+rVV10 single point with band energies, 3 runs: from 16 s (72 atoms, 4 k-points, bands at 1 k-point) to 10 min (144 atoms, 9 k-points, bands at 14 k-points, cell with vacuum) on 16 vCPUs (AMD EPYC), summing to 11 min.", "r²SCAN+rVV10 single point with band energies, 3 runs (216 atoms, cell with vacuum): from 9.7 min (6 k-points, bands at 9 k-points) to 12 min (3 k-points, bands at 10 k-points) on 32 vCPUs (AMD EPYC), summing to 32 min.", "HSE06 single point (72 atoms, 4 k-points): 66 s on 32 vCPUs (AMD EPYC).", "HSE06 single point, 2 runs (cell with vacuum): 5.8 min (72 atoms, 4 k-points) and 9.1 min (144 atoms, 2 k-points) on 16 vCPUs (AMD EPYC).", "HSE06 single point, out of memory (144 atoms, 2 k-points, cell with vacuum): 13 s on 16 vCPUs (AMD EPYC).", "Together these used 80 vCPU-hours.", "These runs were for 6 cuts of its faces together."]}}